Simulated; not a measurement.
{"formula": "YBiFe2O6", "space_group": "R3", "property": "band gap", "method": {"name": "HSE06, without phonons or spin–orbit coupling, but for the values that name the coupling", "program": "dft", "known_error": "In our tests on 44 magnetic insulators of 3d metals, HSE06 missed the measured gap, mostly an edge of absorption, by 0.7 eV on average, and was usually too wide."}, "notes": ["The least direct gap is taken within one spin.", "HSE06's band edges were sought on its k-mesh, at points where the ground state's bands lie at or near their edges, and where its own levels pointed to a narrower gap. So a place that symmetry doesn't fix is usually taken from those bands, and is only rough.", "Excitations within a partly filled d shell can absorb light far below this gap.", "That is with the moments along c, and is only an estimate, since a magnet's band edges may be other states in the two methods.", "Coordinates of k are in the reciprocal axes of the conventional cell.", "The remaining notes are on the crystal's structure and ground state.", "r²SCAN+U can choose the wrong magnetic order, or give one to a crystal that really has none."], "values": {"band_gap_eV": 3.1, "gap_type": "between opposite spins", "valence_top_at": "zone-boundary point k = (0, 0, 1.5)", "conduction_bottom_at": "zone-boundary point k = (0, 0, 1.5)", "least_direct_gap_eV": 3.27, "least_direct_gap_at": "near k = (0.11, 0.13, 1.47)", "band_gap_with_spin_orbit_eV": 3.0, "sizes_of_the_largest_moments_within_atomic_spheres_μB": {"Fe": 3.98}}, "structure": {"cell": {"a": 5.507, "c": 13.753}, "sites": [["Y", "3a", 0, 0, 0], ["Bi", "3a", 0, 0, 0.5004], ["Fe", "3a", 0, 0, 0.224], ["Fe", "3a", 0, 0, 0.7265], ["O", "9b", 0.076, 0.3515, 0.292], ["O", "9b", 0.0971, 0.7487, 0.7939]], "relaxed_in": "r²SCAN+U (U = 2.5 eV on Fe)", "starting_structure": "a calculated one from the Open Quantum Materials Database"}, "ground_state": {"method": "r²SCAN+U", "program": "dft", "energy_above_hull_meV_per_atom": 41, "band_gap_eV": 2.37, "band_gap_with_spin_orbit_eV": 2.27, "magnetic_order": "ferrimagnetic"}, "notes_on_the_results": {"notes": ["The valence top is in the spin of the positive moments, and the conduction bottom in the other.", "The gap with spin–orbit coupling is HSE06's, less the 0.10 eV that the coupling takes from the gap in r²SCAN+U on this structure.", "The remaining notes are on the crystal's structure and ground state.", "Its opposed Fe moments are equal, as in an antiferromagnet, and it counts as ferrimagnetic only because no symmetry relates their sites."]}, "run_times": {"this_property": ["HSE06 single point with band energies (10 atoms, 4×4×4 k-mesh, bands at 2 k-points, spin-polarised): 36 s on 16 vCPUs (AMD EPYC)."]}}